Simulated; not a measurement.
{"film": "amorphous In–Ga oxide (In:Ga = 2:1)", "defect": "one added H", "method": "Plane-wave PAW DFT in VASP 6.6.1, with the potentials In_d, Ga_d_GW, Zn, O and H, at 450 eV, in a periodic amorphous cell of about 72 metal atoms, made self-consistent at the one k-point (¼, ¼, ¼). Each run begins with a rough one in PBEsol, which in a charged cell gives a BRMIX warning, as it starts from neutral atoms. Every run is a single point at a structure that r²SCAN relaxed in our DFT code, in a cell that a learned potential had quenched. A defect's structure is a minimum from a search about one site. It needn't be the lowest there, nor its charge the stable one. The cell has one defect for about 100 O, and a uniform background cancels any charge. Its O are matched to the perfect film's by the least movement, which also names any vacant site, and a distance from the defect is from the nearest of that site and its H. r²SCAN and LAK are meta-GGAs, and HSE06 is a screened hybrid. A quadrupole coupling, as NMR sees it, is C_Q = eQV_zz/h, where V_zz is the largest principal value in size of the electric field gradient at the nucleus, with the atoms at rest and no spin. η is that tensor's asymmetry, from 0 to 1, and near 1 the sign of C_Q means little. Q is 2.85783 for ²H, −25.58 for ¹⁷O, 772 for ¹¹⁵In, 107 for ⁷¹Ga and 122 for ⁶⁷Zn, in mb (Pyykkö, Mol. Phys. 116, 1328, 2018), the last good to 8%. The cores are frozen, so their polarisation is left out. The atoms described are any H, any hydroxyl's O, the nearest metal to any H on metal and, where electrons are trapped, the nearby metal or pair of metals whose spheres gain most s electrons in r²SCAN. Beside an H, those must also match the metals that hold the electrons in our DFT code. If that leaves no O or no metal, the most changed one is added, which is that within 4 Å whose 1s level the defect moves most, up or down. In, Ga and Zn count as bonded to O within 2.65, 2.35 and 2.5 Å, and to H within 2.45, 2.2 and 2.25, and H to O within 1.3.", "film's_making": "The film is modelled by 8 cubic, periodic and stoichiometric cells of 180 atoms, with no surface and no hydrogen of their own. A learned potential cooled each from a melt, at 10 K/ps from 1,900 to 700 K, at no pressure. r²SCAN relaxed the cells to zero pressure, though a cube keeps a shear stress of about 1 GPa, and aged them: it put a vacancy (neutral, and +2) or a proton at each O, or a hydride beside each metal atom, relaxed, undid that and relaxed again, and kept any form that was over 0.04 eV lower with no O–O or metal–metal bond. A wider search can still find lower ones. A sputtered or ALD film isn't made so, and its structure may differ.", "known_errors": "Against PySCF's r²SCAN with all electrons in 11 small molecules, the gradients at In, Ga and Zn were on average 10 to 12% too small with the usual potentials, and 2 to 4% with semicore ones, which free the next s and p shells. With either they were about 4% too small at O, and 3% too large at H. In four cells of amorphous InGaZnO₄, semicore potentials raised In's by 10%, Ga's by 9% and Zn's by 4%. No value here is corrected for that. In five defects' cells with the usual potentials, a cutoff of 600 eV or four k-points moved an element's in r²SCAN by under 1% on average. No larger cell was tried, and no second code has repeated a film.", "lab_check": "Against seven measured couplings of Zn, Ga and O in crystalline oxides and hydroxides, r²SCAN's median miss was 20%, which misses our bar of 15%, LAK's 20% and HSE06's 18%. r²SCAN's were 20 to 26% too small at three Ga, 43% at the one Zn, and up to 17% too large at three O. With semicore potentials, which we tried afterwards, its median miss was 18%. We found none at In or H, or in a film.", "series": "Quadrupole couplings: added H atoms in amorphous In–Ga oxide (In:Ga = 2:1)", "cell": {"name": "cell 4, site 80", "atoms_with_no_defect": "In48 Ga24 O108", "side_Å": 13.19, "film's_density_g/cm³": 6.44}, "charge": "+1", "hydrogen_is": "a hydroxyl", "atoms_within_4_Å_of_the_defect_or_described_below,_by_their_numbers_in_this_cell,_xyz_in_Å": "H 180: 0.00 0.00 0.00; O 82: 0.60 -0.65 -0.40; O 84: -0.13 -0.86 2.25; O 80: -0.81 1.87 1.57; In 16: 1.81 0.57 -1.81; Ga 51: 1.37 -1.81 1.33; In 37: -1.06 -2.34 -0.93; In 17: 0.91 1.02 2.39; O 164: -2.62 -1.30 0.17; O 148: -0.01 1.18 -2.71; O 113: 2.05 2.04 0.80; O 133: 2.57 -0.34 1.83; O 155: 0.14 -3.19 0.65; O 110: -1.96 -1.26 -2.49; In 14: -2.52 -0.92 2.28; Ga 65: -0.69 3.51 0.70; O 130: -0.48 3.47 -1.11; O 87: 3.59 -0.11 -0.93; O 143: 0.63 -2.99 -2.11; Ga 67: -1.14 -0.01 -3.56; In 23: -3.77 0.50 -0.24; O 178: 2.80 -2.77 0.53", "nuclei": [{"nucleus": "²H of atom 180", "is": "a hydroxyl's H", "neighbours_(and_how_many_O_each_metal_has)": "nearest O at 0.971 and 2.42 Å; its O has In at 2.22 Å (5 O), Ga at 2.22 Å (6 O), In at 2.43 Å (6 O)", "C_Q_MHz": {"r²SCAN": 0.287, "LAK": 0.287, "HSE06": 0.289}, "η": {"r²SCAN": 0.01, "LAK": 0.01, "HSE06": 0.01}}, {"nucleus": "¹⁷O of atom 82", "is": "a hydroxyl's O", "neighbours_(and_how_many_O_each_metal_has)": "In at 2.22 Å (5 O), Ga at 2.22 Å (6 O), In at 2.43 Å (6 O); H at 0.971 Å", "from_the_defect_Å": 0.97, "in_the_perfect_film": "Ga at 1.92 Å (5 O), In at 2.09 Å (5 O), In at 2.18 Å (6 O)", "moved_from_there_Å": 0.27, "in_the_perfect_film_in_r²SCAN": {"C_Q_MHz": 4.81, "η": 0.53}, "C_Q_MHz": {"r²SCAN": -6.28, "LAK": -6.6, "HSE06": -6.21}, "η": {"r²SCAN": 0.51, "LAK": 0.44, "HSE06": 0.55}}, {"nucleus": "⁷¹Ga of atom 51", "is": "the most changed metal within 4 Å", "neighbours": "O at 1.90, 1.95, 1.97, 2.00, 2.14 and 2.22 Å; nearest metal Ga at 2.89 Å", "from_the_defect_Å": 2.63, "in_the_perfect_film": "O at 1.91, 1.92, 1.96, 2.01 and 2.03 Å; nearest metal Ga at 2.81 Å", "moved_from_there_Å": 0.25, "in_the_perfect_film_in_r²SCAN": {"C_Q_MHz": 13.0, "η": 0.45}, "C_Q_MHz": {"r²SCAN": 27.1, "LAK": 27.5, "HSE06": 27.8}, "η": {"r²SCAN": 0.13, "LAK": 0.13, "HSE06": 0.13}}], "other_atoms_within_4_Å": {"columns": "the atom (and its neighbours), its distance from the defect in Å, C_Q in MHz in the perfect film in r²SCAN, the same here in r²SCAN, LAK and HSE06, and η here in r²SCAN", "rows": ["O 84 (In3Ga) 2.42 1.99 1.96 1.85 2.05 0.47", "O 80 (In2Ga) 2.58 4.28 3.60 3.27 3.83 0.47", "In 16 (5 O) 2.62 391 305 301 321 0.52", "In 37 (6 O) 2.73 -213 283 282 296 0.53", "In 17 (6 O) 2.76 228 193 190 200 0.46", "O 164 (In4) 2.93 -1.70 -1.96 -1.83 -2.08 0.78", "O 148 (In2Ga) 2.95 4.71 4.83 4.36 5.14 0.76", "O 113 (In3) 3.00 2.62 2.66 2.42 2.82 0.10", "O 133 (In3Ga) 3.17 -2.15 2.06 -2.00 2.11 0.97", "O 155 (In2Ga, was In2Ga2) 3.25 2.71 3.33 3.12 3.49 0.25", "O 110 (InGa2) 3.41 4.55 4.68 4.34 4.91 0.47", "In 14 (6 O) 3.52 308 309 306 324 0.78", "Ga 65 (4 O) 3.65 -17.8 -16.9 -17.0 -17.7 0.82", "O 130 (In2Ga) 3.67 -6.05 -6.02 -5.69 -6.25 0.93", "O 87 (In2Ga) 3.71 5.51 5.79 5.37 6.04 0.47", "O 143 (In2Ga, was In3Ga) 3.72 -3.02 4.09 3.81 4.34 0.56", "Ga 67 (4 O) 3.74 13.9 13.8 13.8 14.3 0.49", "In 23 (5 O) 3.81 -339 -336 -330 -354 0.87", "O 178 (InGa2) 3.98 6.28 6.15 5.79 6.37 0.51"]}, "run_times": ["r²SCAN ground state, with core levels and field gradients, in VASP, 2 runs (180 to 181 atoms): 623 to 1,107 s each on 16 vCPUs (AMD EPYC, Intel Xeon).", "LAK ground state, with core levels and field gradients, in VASP (181 atoms): 1,088 s on 16 vCPUs (AMD EPYC).", "HSE06 ground state, with core levels and field gradients, in VASP (181 atoms): 2,774 s on 16 vCPUs (AMD EPYC)."]}